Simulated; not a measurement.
{"formula": "C22H27CoO6Ti", "space_group": "P1", "property": "band gap under pressure", "method": {"name": "r²SCAN+rVV10, from cells of slightly less and more volume with the shape and atoms relaxed, at 0 K", "program": "dft", "known_error": "In our tests of r²SCAN on nine mostly stiff crystals without moments, the gap's dE/d ln V was on average 1.0 eV from the measured one and its dE/dP 7 meV per GPa, though a soft crystal's error per GPa can be many times that."}, "notes": ["Its molecules, chains or layers are only weakly bound to one another, so the modulus, and any slope per GPa, is rough.", "The remaining notes are on the crystal's structure and ground state.", "In a crystal of molecules, the gap in r²SCAN+rVV10 was typically 35 to 45% narrower than by G₀W₀ in our tests."], "structure": {"cell": {"a": 7.44, "b": 9.414, "c": 9.44, "alpha": 112.07, "beta": 97.01, "gamma": 112.53}, "sites": [["Ti", "1a", 0.0064, -0.0029, -0.0001], ["Co", "1a", 0.1245, 0.7388, 0.4232], ["H", "1a", 0.0555, 0.3291, 0.3117], ["H", "1a", 0.0846, 0.3611, 0.0542], ["H", "1a", 0.1222, 0.1651, 0.7793], ["H", "1a", 0.1616, 0.2623, 0.4396], ["H", "1a", 0.2257, 0.7778, 0.9491], ["H", "1a", 0.2738, 0.9721, 0.2551], ["H", "1a", 0.2905, 0.9772, 0.8], ["H", "1a", 0.389, 0.3, 0.3005], ["H", "1a", 0.3997, 0.3026, 0.0221], ["H", "1a", 0.4154, 0.4108, 0.8109], ["H", "1a", 0.4559, 0.6258, 0.8786], ["H", "1a", 0.5579, 0.5668, 1.0139], ["H", "1a", 0.551, 0.8547, 0.8274], ["H", "1a", 0.5807, 0.3996, 0.5918], ["H", "1a", 0.5754, 0.5968, 0.6311], ["H", "1a", 0.6068, 0.9823, 0.4152], ["H", "1a", 0.6277, 0.9138, 0.1438], ["H", "1a", 0.7268, 0.1693, 0.0809], ["H", "1a", 0.7393, 0.2444, 0.3767], ["H", "1a", 0.7243, 0.3522, 0.8155], ["H", "1a", 0.7725, 0.8216, 0.2045], ["H", "1a", 0.8078, 0.5843, 0.629], ["H", "1a", 0.7981, 0.8517, 0.6424], ["H", "1a", 0.8582, 0.0151, 0.4848], ["H", "1a", 0.8744, 0.5335, 1.0066], ["H", "1a", 0.9126, 0.3119, 0.5628], ["H", "1a", 0.9635, 0.5147, 0.8376], ["C", "1a", -0.0037, 0.126, 0.8257], ["C", "1a", 0.0216, 0.2352, 0.3585], ["C", "1a", 0.1823, 0.665, 0.5571], ["C", "1a", 0.2303, 0.963, 0.5175], ["C", "1a", 0.2322, 0.6854, 0.2696], ["C", "1a", 0.2743, 0.915, 0.0053], ["C", "1a", 0.2999, 0.0173, 0.1663], ["C", "1a", 0.3025, 0.0193, 0.9257], ["C", "1a", 0.3554, 0.1892, 0.1894], ["C", "1a", 0.362, 0.191, 0.0427], ["C", "1a", 0.5257, 0.5463, 0.8901], ["C", "1a", 0.6682, 0.5404, 0.6619], ["C", "1a", 0.6929, 0.9629, 0.8491], ["C", "1a", 0.7197, 0.5881, 0.8403], ["C", "1a", 0.7596, 0.0313, 0.4032], ["C", "1a", 0.7592, 0.9393, 0.2332], ["C", "1a", 0.787, 0.1278, 0.9833], ["C", "1a", 0.8278, 0.4915, 0.8774], ["C", "1a", 0.8524, 0.2201, 0.4354], ["C", "1a", 0.8238, 0.9604, 0.7524], ["C", "1a", 0.8579, 0.6463, 0.3514], ["C", "1a", 0.9762, 0.2289, 0.9704], ["O", "1a", 0.2185, 0.6154, 0.6471], ["O", "1a", 0.3047, 0.1136, 0.579], ["O", "1a", 0.3088, 0.6569, 0.1697], ["O", "1a", 0.6812, 0.5884, 0.3092], ["O", "1a", 0.8549, 0.7697, 0.9326], ["O", "1a", 0.9454, 0.0625, 0.2232]], "relaxed_in": "r²SCAN+rVV10", "starting_structure": "a measured one from the Crystallography Open Database"}, "values": {"gap_slope_with_pressure_meV_per_GPa": 162, "gap_slope_with_log_volume_eV": -1.8, "least_direct_gap_slope_with_log_volume_eV": -1.8, "hydrostatic_bulk_modulus_GPa": 11.1}, "ground_state": {"method": "r²SCAN+rVV10", "program": "dft", "energy_above_hull_meV_per_atom": 217, "band_gap_eV": 2.21, "magnetic_order": "none"}, "notes_on_the_results": {"notes": ["With 2% less and more volume (steps of 0.02 in ln V), and the shape and atoms relaxed, the pressure changes by +0.24 and −0.20 GPa, which is a bulk modulus of 11.1 GPa. Each 1% of volume changes a by 0.35%, b by 0.20% and c by 0.35%, and the angles too.", "The r²SCAN+rVV10 gap changes by +35 meV when squeezed and by −36 meV when stretched, so dE/d ln V is −1.80 eV and dE/dP is 161.5 meV per GPa.", "The gap stays direct, so the least direct gap has nearly the same slope.", "The remaining notes are on the crystal's structure and ground state.", "Its volume ends 6% smaller than in the measured structure from which it began. The calculation leaves out thermal and zero-point expansion."]}, "run_times": {"this_property": ["r²SCAN+rVV10 relaxation in a fixed cell, 11 runs (57 atoms, 80 k-points): from 60 s (1 step) to 4.7 min (8 steps) on 16 vCPUs, summing to 31 min.", "r²SCAN+rVV10 single point with band energies, 3 runs (57 atoms, 3×3×3 k-mesh, bands at 65 k-points): 40 to 47 s each on 16 vCPUs (Intel Xeon), summing to 2.2 min.", "Together these used 8.8 vCPU-hours."]}}